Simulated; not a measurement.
{"material": "amorphous SiO₂/largely crystalline HfO₂ with an oxide layer of 75% Al and 25% Y", "family": "dipole layers between amorphous silica and largely crystalline hafnia", "design": {"dopant": "Al", "codopant": "Y", "share": 25}, "added_cations_1e14_per_cm2": {"Al": 5.44, "Y": 1.81}, "method": "Learned potentials made this structure. NEP89 quenched the two films, and PET-MAD relaxed them, and then, with every mass set to 25 u, melted the middle of the stack at 5000 K, held it at 3200 K for 4.5 ps, cooled it to 1400 K in 9 ps and then to 100 K, and relaxed it. r²SCAN at 500 eV (PAW, Γ point, dipole correction) then relaxed it for up to 12 steps, towards 0.12 eV/Å. Atoms tagged 0 stayed where the potentials put them, and those tagged 2 moved as one body. The undoped stacks' and crystalline oxides' values were calculated beforehand in the DFT code, with the same PAW files. A threshold shift is the vacuum step of a blank, which is the same stack with a layer of HfO₂, less this stack's.", "check_against_measurements": "This method missed its check: for six elements, differences between mean shifts were 0.32 V off, where 0.25 was allowed and predicting no change gives 0.44. That supports a large change's direction, and not its size. The other quantities are unchecked. Measured with Al alone, in other stacks: +40 mV for each 10¹⁴/cm² (Suarez-Segovia et al., IEEE Electron Device Letters), and +0.12 V for 0.56 nm of its oxide (Zheng et al., IEEE Transactions on Electron Devices, 2022). Measured with Y alone, in other stacks: −0.14 V for 0.1 nm of its oxide, and −0.22 V for 0.7 nm (Zheng et al., IEEE Transactions on Electron Devices, 2022).", "limits": "There is no silicon channel, gate metal or fixed charge, and the layer was put at the interface by hand. The potentials have no explicit long-range electrostatics. PET-MAD's energies favour large dipoles more than r²SCAN's do, so it probably exaggerates differences between layers. The slab's free faces can set its gap. The melt's height is fixed by an assumed volume for each oxide, which the added thickness mostly repeats.", "note": "This is one small glass. Its step scatters from glass to glass by 0.6 to 1.2 V, depending on the layer, so only the mean of many is a prediction. A state's shares are as the DFT code divides it among the atoms, and another division would give other shares.", "zero_of_the_shifts": "The blank only adds HfO₂ to HfO₂, which should shift nothing, yet its vacuum step lies 0.26 ± 0.05 V from that of the stack with no layer, for an unknown cause. So the zero of these shifts is unsure by about that much, and those from the blank were mostly more negative than the measured ones. This layer's mean shift is negative from the blank and positive from the stack with no layer, so the calculation doesn't show which way it moves a threshold.", "threshold_shift_of_all_cells_V": {"mean": -0.074, "standard_error": 0.081, "cells": 128, "mean_from_the_stack_with_no_layer": 0.19}, "r2SCAN": {"vacuum_step_hafnia_less_silica_eV": -1.421, "slab_gap_eV": 4.564, "highest_filled_state_shares": {"O": 0.95, "Si": 0.0, "Hf": 0.04, "Y": 0.0, "Al": 0.0}, "lowest_empty_state_shares": {"O": 0.39, "Si": 0.0, "Hf": 0.6, "Y": 0.0, "Al": 0.0}, "threshold_shift_V": -0.138, "largest_force_left_eV_per_angstrom": 0.099, "dopants": {"Al": {"effective_coordination_number": 4.18, "oxygen_bond_angstrom": 1.775, "share_of_its_oxygens_on_Si": 0.26, "share_of_its_oxygens_on_Hf": 0.58}, "Y": {"effective_coordination_number": 5.06, "oxygen_bond_angstrom": 2.238, "share_of_its_oxygens_on_Si": 0.5, "share_of_its_oxygens_on_Hf": 0.4}}, "Si_O_Si_bridges": 44, "oxygens_on_one_Si": 8, "O_O_bonds": 0}, "structure_from_the_learned_potentials": {"cell_angstrom": [10.5, 10.5, 29.0], "elements": "O O Si O O O O Si Si O O Si O O O Si O O Si Si Si O O Si O O O Si O O Si Si O O O O O Si Si O O O Si Si O O Si O O Si O O O O O O O O O Si O Si Si O O O O Si Si O O Si O Hf O Hf O Hf Hf O O Hf Hf O O O O Hf O O O O O O O Hf O Hf O Hf O Hf O O Hf O O Hf O O O Hf O Hf O O O O O Hf O O O Hf O O O O Hf Hf O Hf Hf Hf O O O Hf O O O O O Hf Y O O O O O O Al O Al Al Al O O O Al O O Y Al", "tags": "01110100010100111001001000001100110001001010111011101010000110101111011111221112112122221122211211111212211122222222111112111212122112122221122211111111111111111111", "positions_angstrom": [[2.293, 9.936, 7.31], [7.782, 0.578, 10.133], [5.901, 6.175, 12.443], [3.093, 5.054, 10.994], [10.026, 10.475, 7.515], [9.664, 6.0, 12.338], [7.614, 9.796, 6.206], [3.198, 8.731, 6.715], [0.568, 2.601, 8.783], [5.623, 2.719, 11.812], [9.346, 1.275, 5.418], [4.43, 1.745, 11.302], [1.461, 1.271, 8.79], [9.196, 4.045, 5.549], [1.123, 2.015, 13.879], [6.866, 5.935, 9.791], [5.803, 6.539, 10.868], [6.15, 9.936, 8.362], [1.002, 10.329, 8.209], [6.941, 3.601, 11.572], [3.392, 6.002, 7.591], [3.493, 7.612, 7.868], [8.271, 6.685, 10.141], [0.441, 7.893, 5.915], [5.853, 1.203, 6.4], [0.282, 7.858, 7.556], [1.754, 5.787, 7.658], [6.083, 5.442, 6.857], [9.831, 8.434, 11.454], [5.137, 0.421, 10.638], [0.398, 6.431, 8.367], [9.341, 2.633, 6.338], [7.032, 4.341, 10.11], [3.639, 2.597, 10.168], [2.081, 8.043, 5.643], [0.166, 2.857, 7.241], [4.703, 9.292, 6.233], [3.027, 4.022, 9.771], [6.062, 10.117, 6.745], [10.09, 9.16, 5.334], [8.835, 1.482, 17.821], [6.029, 2.026, 8.861], [2.996, 5.379, 12.562], [9.2, 10.286, 6.11], [0.841, 9.512, 9.63], [1.466, 3.788, 9.39], [0.32, 9.69, 11.159], [9.614, 5.577, 7.771], [10.009, 0.582, 11.42], [1.676, 3.473, 14.384], [9.712, 2.453, 9.649], [6.267, 6.156, 8.3], [6.488, 7.307, 13.402], [4.55, 5.86, 6.39], [1.471, 9.741, 12.308], [10.116, 6.56, 5.403], [7.469, 5.895, 6.084], [5.995, 3.833, 6.861], [8.076, 2.392, 7.318], [6.284, 0.561, 9.52], [3.493, 1.256, 12.471], [9.087, 5.544, 6.194], [8.923, 1.565, 10.739], [3.85, 4.76, 8.561], [1.922, 6.497, 12.879], [8.755, 5.719, 14.845], [4.433, 5.952, 13.075], [10.118, 5.835, 13.877], [6.465, 2.39, 7.343], [8.232, 2.628, 11.768], [0.346, 6.52, 9.958], [9.635, 6.905, 10.99], [6.327, 4.651, 20.015], [8.066, 0.656, 19.488], [4.605, 0.568, 21.657], [8.097, 1.829, 23.236], [8.188, 8.181, 15.542], [0.952, 5.898, 19.585], [2.753, 3.464, 18.033], [6.343, 2.98, 23.665], [6.756, 2.315, 16.124], [5.959, 8.704, 18.286], [9.843, 4.415, 22.133], [2.823, 2.148, 19.721], [4.604, 5.817, 21.651], [9.85, 0.539, 23.61], [1.094, 0.573, 21.652], [4.599, 7.077, 23.233], [6.294, 9.932, 20.015], [7.679, 9.754, 17.884], [9.853, 8.23, 23.663], [8.1, 8.545, 21.85], [4.602, 8.544, 21.844], [6.425, 1.888, 19.209], [6.647, 5.058, 16.215], [4.598, 1.829, 23.236], [2.838, 4.941, 19.91], [4.735, 5.847, 19.53], [5.647, 7.982, 16.458], [6.038, 3.306, 17.645], [4.187, 7.642, 18.931], [1.095, 1.83, 23.234], [7.988, 4.045, 18.171], [1.094, 3.297, 21.843], [1.096, 7.08, 23.23], [0.995, 4.645, 18.05], [4.332, 2.185, 17.761], [9.896, 3.201, 18.423], [6.354, 0.539, 23.607], [4.597, 3.291, 21.841], [2.847, 5.788, 23.595], [9.85, 9.667, 22.136], [8.093, 5.823, 21.652], [2.846, 4.41, 22.13], [8.095, 3.296, 21.845], [1.089, 5.82, 21.65], [4.451, 4.712, 17.885], [10.028, 8.602, 17.116], [6.617, 7.002, 19.132], [6.691, 6.875, 15.303], [1.45, 7.689, 18.895], [2.847, 8.227, 23.661], [2.85, 10.044, 20.018], [4.523, 0.922, 19.472], [9.835, 4.591, 20.013], [6.348, 5.788, 23.609], [9.661, 7.108, 19.672], [6.347, 8.229, 23.666], [2.848, 8.792, 17.87], [6.353, 9.663, 22.138], [8.105, 0.572, 21.654], [1.197, 0.826, 19.578], [8.124, 5.754, 19.424], [6.346, 4.414, 22.135], [1.074, 2.139, 17.954], [9.845, 2.981, 23.663], [2.847, 0.538, 23.603], [8.099, 7.077, 23.237], [2.846, 2.979, 23.661], [9.047, 6.067, 17.345], [9.919, 9.859, 19.88], [1.1, 8.547, 21.839], [9.844, 5.789, 23.605], [2.85, 9.663, 22.136], [2.107, 8.174, 14.231], [9.874, 1.907, 19.959], [0.19, 7.154, 14.718], [9.236, 0.44, 15.513], [2.825, 3.995, 13.391], [9.451, 3.278, 16.18], [2.188, 10.315, 14.758], [2.084, 0.661, 13.212], [2.186, 3.18, 15.907], [8.691, 9.584, 16.468], [8.395, 4.71, 16.348], [8.399, 1.856, 16.145], [1.363, 10.196, 17.856], [0.452, 4.522, 14.225], [4.489, 10.08, 17.956], [9.585, 7.195, 16.109], [6.84, 4.838, 12.626], [2.706, 7.884, 16.209], [0.967, 1.05, 16.013], [10.361, 8.507, 18.844]]}, "structure_after_r2SCAN": {"cell_angstrom": [10.5, 10.5, 29.0], "elements": "O O Si O O O O Si Si O O Si O O O Si O O Si Si Si O O Si O O O Si O O Si Si O O O O O Si Si O O O Si Si O O Si O O Si O O O O O O O O O Si O Si Si O O O O Si Si O O Si O Hf O Hf O Hf Hf O O Hf Hf O O O O Hf O O O O O O O Hf O Hf O Hf O Hf O O Hf O O Hf O O O Hf O Hf O O O O O Hf O O O Hf O O O O Hf Hf O Hf Hf Hf O O O Hf O O O O O Hf Y O O O O O O Al O Al Al Al O O O Al O O Y Al", "tags": "01110100010100111001001000001100110001001010111011101010000110101111011111221112112122221122211211111212211122222222111112111212122112122221122211111111111111111111", "positions_angstrom": [[2.293, 9.936, 7.31], [7.761, 0.602, 10.147], [5.841, 6.237, 12.423], [3.066, 5.087, 10.992], [10.026, 10.475, 7.515], [9.591, 6.05, 12.326], [7.614, 9.796, 6.206], [3.198, 8.731, 6.715], [0.568, 2.601, 8.783], [5.615, 2.699, 11.825], [9.346, 1.275, 5.418], [4.409, 1.743, 11.311], [1.461, 1.271, 8.79], [9.196, 4.045, 5.549], [1.081, 2.108, 13.832], [6.844, 5.956, 9.794], [5.766, 6.574, 10.844], [6.15, 9.936, 8.362], [1.002, 10.329, 8.209], [6.899, 3.627, 11.58], [3.392, 6.002, 7.591], [3.493, 7.612, 7.868], [8.241, 6.722, 10.122], [0.441, 7.893, 5.915], [5.853, 1.203, 6.4], [0.282, 7.858, 7.556], [1.754, 5.787, 7.658], [6.083, 5.442, 6.857], [9.794, 8.473, 11.428], [5.107, 0.422, 10.63], [0.398, 6.431, 8.367], [9.341, 2.633, 6.338], [6.993, 4.365, 10.12], [3.628, 2.617, 10.187], [2.081, 8.043, 5.643], [0.166, 2.857, 7.241], [4.703, 9.292, 6.233], [3.017, 4.039, 9.78], [6.062, 10.117, 6.745], [10.09, 9.16, 5.334], [8.673, 1.618, 17.807], [6.029, 2.026, 8.861], [2.937, 5.474, 12.546], [9.2, 10.286, 6.11], [0.833, 9.526, 9.634], [1.46, 3.792, 9.39], [0.292, 9.723, 11.154], [9.614, 5.577, 7.771], [9.982, 0.614, 11.425], [1.603, 3.568, 14.362], [9.706, 2.463, 9.645], [6.267, 6.156, 8.3], [6.454, 7.387, 13.346], [4.55, 5.86, 6.39], [1.44, 9.786, 12.303], [10.116, 6.56, 5.403], [7.469, 5.895, 6.084], [5.995, 3.833, 6.861], [8.076, 2.392, 7.318], [6.269, 0.564, 9.525], [3.461, 1.267, 12.482], [9.087, 5.544, 6.194], [8.899, 1.6, 10.741], [3.85, 4.76, 8.561], [1.842, 6.579, 12.835], [8.661, 5.818, 14.834], [4.362, 6.082, 13.054], [10.028, 5.911, 13.871], [6.465, 2.39, 7.343], [8.214, 2.681, 11.76], [0.322, 6.53, 9.958], [9.601, 6.941, 10.971], [6.155, 4.807, 19.99], [7.893, 0.795, 19.453], [4.425, 0.741, 21.631], [7.917, 2.002, 23.21], [8.099, 8.298, 15.489], [0.782, 6.045, 19.562], [2.593, 3.608, 18.025], [6.163, 3.154, 23.639], [6.617, 2.446, 16.105], [5.793, 8.849, 18.227], [9.663, 4.588, 22.108], [2.657, 2.296, 19.698], [4.424, 5.99, 21.626], [9.67, 0.712, 23.584], [0.914, 0.746, 21.627], [4.419, 7.25, 23.207], [6.113, 10.079, 19.973], [7.539, 9.872, 17.846], [9.673, 8.403, 23.637], [7.92, 8.718, 21.824], [4.422, 8.717, 21.819], [6.26, 2.034, 19.178], [6.504, 5.194, 16.174], [4.418, 2.003, 23.21], [2.668, 5.092, 19.89], [4.57, 6.0, 19.501], [5.542, 8.136, 16.391], [5.873, 3.446, 17.598], [4.032, 7.8, 18.898], [0.915, 2.003, 23.209], [7.816, 4.182, 18.145], [0.914, 3.47, 21.818], [0.916, 7.254, 23.204], [0.838, 4.794, 18.029], [4.172, 2.326, 17.737], [9.738, 3.345, 18.398], [6.174, 0.712, 23.582], [4.417, 3.464, 21.815], [2.667, 5.961, 23.57], [9.67, 9.84, 22.111], [7.913, 5.996, 21.627], [2.666, 4.584, 22.105], [7.915, 3.469, 21.82], [0.909, 5.994, 21.624], [4.288, 4.859, 17.862], [9.892, 8.706, 17.097], [6.442, 7.14, 19.074], [6.596, 7.004, 15.264], [1.288, 7.85, 18.924], [2.667, 8.4, 23.636], [2.68, 10.198, 19.991], [4.362, 1.062, 19.434], [9.664, 4.748, 19.982], [6.168, 5.961, 23.583], [9.484, 7.257, 19.644], [6.167, 8.402, 23.641], [2.674, 8.93, 17.861], [6.173, 9.836, 22.113], [7.925, 0.745, 21.629], [1.024, 0.975, 19.551], [7.951, 5.906, 19.388], [6.166, 4.587, 22.11], [0.909, 2.283, 17.934], [9.665, 3.154, 23.637], [2.667, 0.711, 23.578], [7.919, 7.25, 23.211], [2.666, 3.152, 23.635], [8.887, 6.196, 17.321], [9.748, 10.004, 19.858], [0.92, 8.72, 21.813], [9.664, 5.962, 23.58], [2.67, 9.836, 22.11], [2.035, 8.244, 14.226], [9.701, 2.063, 19.94], [0.101, 7.239, 14.694], [9.107, 0.565, 15.513], [2.777, 4.11, 13.412], [9.302, 3.4, 16.171], [2.051, 10.388, 14.77], [2.025, 0.721, 13.213], [2.057, 3.275, 15.897], [8.565, 9.689, 16.441], [8.244, 4.827, 16.333], [8.253, 1.974, 16.13], [1.188, 10.337, 17.833], [0.365, 4.598, 14.204], [4.313, 10.219, 17.911], [9.476, 7.299, 16.077], [6.736, 4.869, 12.627], [2.539, 7.961, 16.228], [0.822, 1.176, 15.99], [10.194, 8.648, 18.833]]}, "run_times": ["melt and quench of 2 cells with the learned potential PET-MAD, 64 runs (164 atoms): 2,008 to 5,995 s each on 4 vCPUs (AMD EPYC, Intel Xeon).", "r²SCAN relaxation, 128 runs (164 atoms): 88 to 833 s each on 16 vCPUs (AMD EPYC, Intel Xeon).", "HSE06 single point, 4 runs (164 atoms): 411 to 614 s each on 16 vCPUs (AMD EPYC)."]}